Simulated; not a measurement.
{"formula": "SrBi2Ta2O9", "space_group": "I4/mmm", "property": "quasiparticle band gap", "method": {"name": "G₀W₀ from r²SCAN, without phonons or spin–orbit coupling, but for the values that name the coupling", "program": "dft", "known_error": "In our tests on 47 oxides of early transition metals, G₀W₀ from r²SCAN was nearly always too wide: by 0.3 eV on average against ten band gaps, and by 1.2 against 37 edges of absorption. With Ti, V or Cr that is probably partly because our basis is incomplete."}, "notes": ["For the gap with spin–orbit coupling, each band edge is moved as the coupling moves it in r²SCAN.", "Excitons absorb light below this gap: by some tens of meV in a covalent semiconductor, by up to several tenths of an eV in an oxide, and by 1 to 4 eV where molecular ions or separate groups, such as NO₂⁻ or VO₄³⁻, hold them.", "The DFT code gives the quasiparticle levels, and our own scripts extrapolate them in plane waves and k-points and interpolate them onto a denser mesh of k-points.", "Coordinates of k are in the reciprocal axes of the conventional cell.", "The remaining notes are on the crystal's structure and ground state.", "A real form can lie above another if it is made at high pressure or temperature. DFT can also misrank two forms, as r²SCAN puts rutile above anatase, and hcp Co above bcc."], "values": {"band_gap_eV": 3.72, "gap_type": "indirect", "valence_top_at": "zone-boundary point k = (0.5, 0.5, 0)", "conduction_bottom_at": "Γ", "least_direct_gap_eV": 4.27, "least_direct_gap_at": "zone-boundary point k = (0, 0, 1)", "numerical_error_eV": 0.1, "quasiparticle_weight_at_valence_top": 0.75, "quasiparticle_weight_at_conduction_bottom": 0.83, "gap_between_the_same_states_in_r²SCAN_eV": 2.7, "gap_between_the_same_states_with_bare_exchange_eV": 11.4, "band_gap_with_spin_orbit_eV": 3.27, "conduction_bottom_with_spin_orbit_at": "zone-boundary point k = (0, 0, 1)", "least_direct_gap_with_spin_orbit_eV": 3.75}, "measured": ["Measured on SrBi2Ta2O9 (Cmc21): band gap 3.94 eV (photoconductivity)."], "structure": {"cell": {"a": 3.905, "c": 24.673}, "sites": [["Sr", "2a", 0, 0, 0], ["Bi", "4e", 0, 0, 0.2005], ["Ta", "4e", 0, 0, 0.4138], ["O", "2b", 0, 0, 0.5], ["O", "4d", 0, 0.5, 0.25], ["O", "4e", 0, 0, 0.3377], ["O", "8g", 0, 0.5, 0.0774]], "relaxed_in": "r²SCAN", "starting_structure": "a calculated one from the Materials Project"}, "ground_state": {"method": "r²SCAN", "program": "dft", "energy_above_hull_meV_per_atom": 21, "band_gap_eV": 2.7, "band_gap_with_spin_orbit_eV": 2.27, "magnetic_order": "none"}, "notes_on_the_results": {"notes": ["On 49 k-points, with the screening and the empty bands cut off at 100 eV, G₀W₀'s gap is an unconverged 3.28 eV. Extrapolating the mesh, from 25 and 49 points, changes that by 0.00 eV. Extrapolating the basis, by runs with harder PAW files and cutoffs of up to 260 eV on a coarser mesh, and by a remainder that is fitted to higher cutoffs in small cells, changes it by +0.44 eV. An edge lies between the mesh's points, where the correction is interpolated. The numerical error is about ±0.10 eV, mostly from the basis.", "The remaining notes are on the crystal's structure and ground state.", "The crystal lies 21 meV per atom above another structure of this formula, a measured one (COD 1525918) in space group Cmc2_1."]}, "run_times": {"this_property": ["G₀W₀@r²SCAN quasiparticle energies with their ground state, 3 runs (14 atoms): from 25 s (25 k-points, 487 bands, 100 eV screening cutoff) to 57 s (16 k-points, 542 bands, 105 eV screening cutoff) on 4 vCPUs (AMD EPYC), summing to 1.8 min.", "G₀W₀@r²SCAN quasiparticle energies with their ground state, 2 runs (14 atoms): 20 s (49 k-points, 487 bands, 100 eV screening cutoff) and 30 s (16 k-points, 987 bands, 165 eV screening cutoff) on 16 vCPUs (AMD EPYC).", "G₀W₀@r²SCAN quasiparticle energies with their ground state (14 atoms, 16 k-points, 1,873 bands, 260 eV screening cutoff): 2.4 min on 60 vCPUs (Intel Xeon).", "r²SCAN single point with band energies, 2 runs (14 atoms, 49 k-points): 6 s (bands at 1 k-point) and 8 s (bands at 15 k-points) on 4 vCPUs (AMD EPYC).", "r²SCAN+SOC single point with band energies (14 atoms, 49 k-points, with a search for the band edges over many further k-points): 14 s on 16 vCPUs (AMD EPYC).", "Together these used 2.8 vCPU-hours."]}}